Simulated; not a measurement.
{"formula": "Ba6IrGa", "space_group": "Pm", "property": "Mössbauer parameters", "of": {"nucleus": "193Ir"}, "method": {"name": "r²SCAN", "program": "dft", "known_error": "These runs use the DFT code's usual PAW data, as the ground state did."}, "notes": ["The hyperfine field rests on the calculated magnetic order, leaves out its orbital and dipolar parts, which can be as large, and isn't given as a value. It has hardly been tested at this nucleus, and may be several times off.", "Spin–orbit coupling is left out, which can move the gradients at and beside Ir. In our tests it moved some heavy elements' by next to nothing, and Bi's in Bi₂Se₃ by over half.", "The gradients are those of the magnetic state, whose order, uneven filling of the orbitals or slight distortion can give a site a gradient or an asymmetry that the structure's symmetry forbids.", "The remaining notes are on the crystal's structure and ground state.", "r²SCAN can give a metal moments that are too large, or that the real one lacks, and can choose the wrong order."], "structure": {"cell": {"a": 9.154, "b": 4.408, "c": 9.861, "beta": 96.87}, "sites": [["Ba", "1a", 0, 0, 0], ["Ba", "1a", 0.0178, 0, 0.3862], ["Ba", "1a", 0.4419, 0, 0.3982], ["Ba", "1b", 0.2924, 0.5, 0.8118], ["Ba", "1b", 0.5965, 0.5, 0.1022], ["Ba", "1b", 0.7641, 0.5, 0.6636], ["Ir", "1a", 0.3156, 0, 0.1], ["Ga", "1b", 0.2316, 0.5, 0.1818]], "relaxed_in": "r²SCAN", "starting_structure": "a calculated one from the Alexandria database"}, "values": {"sites": {"Ir": {"isomer_shift_mm_per_s": 1.68, "quadrupole_splitting_mm_per_s": 4.97, "Vzz_1e21_V_per_m2": 31.7, "asymmetry": 0.34, "Vzz_axis": "at 87° to its shortest bond (to Ga)", "contact_hyperfine_field_T": null}}}, "ground_state": {"method": "r²SCAN", "program": "dft", "energy_above_hull_meV_per_atom": 77, "magnetic_order": "antiferromagnetic"}, "notes_on_the_results": {"notes": ["The parameters are for atoms at rest. Velocities are for the γ ray of 73 keV. The splitting has the sign of eQVzz, for the ground level's tabulated quadrupole moment Q of +751 mb (Stone, IAEA, INDC(NDS)-0833, 2021).", "At Ir the calculation gives a contact hyperfine field of size 18.5 T.", "By Löwdin's projections in the DFT code, Ir's d orbitals hold 8.21 electrons, and dxy + dx²−y² − (dxz + dyz)/2 − dz² is −0.05, with z along the axis of Vzz. These counts move charge from anions to cations, so they compare only between sites with like neighbours, and to about 0.03 electron. A positive imbalance makes Vzz more positive, but uneven p orbitals, which aren't counted, often outweigh it.", "The isomer shift is against Ir metal, from the density at the nucleus by a straight line that is fitted to the measured shifts of 7 sites. So few sites make the known error itself unsure, and five of them are complex ions, which we calculated in salts of our own choice.", "The remaining notes are on the crystal's structure and ground state.", "The crystal's relaxation began in space group Amm2 with 8 atoms in the primitive cell, and didn't keep that symmetry."]}, "run_times": {"this_property": ["r²SCAN single point with electric field gradients (16 atoms, 240 k-points, spin-polarised): 22 min on 16 vCPUs (Intel Xeon).", "r²SCAN single point with electric field gradients on a coarser k-mesh as a check (16 atoms, 120 k-points, spin-polarised): 11 min on 16 vCPUs (Intel Xeon).", "r²SCAN single point, 2 runs (16 atoms, 120 k-points, spin-polarised): 12 to 65 min each on 16 vCPUs.", "Together these used 29 vCPU-hours."]}}